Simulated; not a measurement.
{"formula": "CsSrVF6", "space_group": "Imma", "property": "electric field gradients and quadrupole couplings", "method": {"name": "r²SCAN+U (U = 1 eV on V)", "program": "dft", "known_error": "In our tests on 74 crystals, none a known magnet or with a U, 83 quadrupole couplings lay typically 10% from the measured ones, but small ones can be far off, and in four salts with nearly degenerate d orbitals Fe's Mössbauer splittings were mostly 1.6 to 3 times too large."}, "notes": ["The gradients are for atoms at rest. Vzz is the tensor's principal value of largest size. A coupling is the size of eQVzz/h, for the isotope's tabulated quadrupole moment Q (Stone, IAEA, INDC(NDS)-0833, 2021). A site's number counts its element's sites in the structure's order.", "The gradients are those of the magnetic state, whose order, uneven filling of the orbitals or slight distortion can give a site a gradient or an asymmetry that the structure's symmetry forbids. Where it makes a site's atoms differ, the largest is given. An NQR line leaves out the hyperfine field of that order, which would split it.", "The remaining notes are on the crystal's structure and ground state.", "In our tests on five chlorides and bromides, the gap in r²SCAN with a U was up to 1.5 eV too narrow. We have tested no fluoride, whose gap may be several eV too narrow.", "r²SCAN+U can choose the wrong magnetic order, or give one to a crystal that really has none."], "caution": "Some of these results are doubtful; see the notes after them.", "values": {"sites": {"Cs": {"Vzz_1e21_V_per_m2": 6.2, "asymmetry": 0.29, "isotope": "133Cs", "quadrupole_coupling_size_MHz": 0.514, "highest_NQR_line_MHz": 0.109}, "Sr": {"Vzz_1e21_V_per_m2": -8.41, "asymmetry": 0.9, "isotope": "87Sr", "quadrupole_coupling_size_MHz": 62.0, "highest_NQR_line_MHz": 9.62}, "V": {"Vzz_1e21_V_per_m2": -6.55, "asymmetry": 0.09, "Vzz_axis": "towards a neighbouring F", "isotope": "51V", "quadrupole_coupling_size_MHz": 8.23, "highest_NQR_line_MHz": 1.76}, "F1": {"Vzz_1e21_V_per_m2": 6.69, "asymmetry": 0.42}, "F2": {"Vzz_1e21_V_per_m2": 0.4, "asymmetry": 0.48}, "F3": {"Vzz_1e21_V_per_m2": 5.24, "asymmetry": 0.33}}}, "structure": {"cell": {"a": 7.609, "b": 8.053, "c": 10.357}, "sites": [["Cs", "4e", 0, 0.25, 0.5994], ["Sr", "4a", 0, 0, 0], ["V", "4c", 0.25, 0.25, 0.25], ["F", "4e", 0, 0.25, 0.1874], ["F", "4e", 0, 0.25, 0.8833], ["F", "16j", 0.2216, 0.0819, 0.3787]], "relaxed_in": "r²SCAN+U (U = 1 eV on V)", "starting_structure": "a calculated one from the Alexandria database"}, "ground_state": {"method": "r²SCAN+U", "program": "dft", "energy_above_hull_meV_per_atom": 18, "magnetic_order": "antiferromagnetic"}, "notes_on_the_results": {"notes": ["Among the atoms of V, Vzz lies along 2 different directions.", "By Löwdin's projections, V's d orbitals hold 3.10 electrons, and dxy + dx²−y² − (dxz + dyz)/2 − dz² is −0.67, with z along the axis of Vzz. These counts move charge from anions to cations, so they compare only between sites with like neighbours, and to about 0.03 electron. A positive imbalance makes Vzz more positive, but uneven p orbitals, which aren't counted, often outweigh it.", "Where the asymmetry is near 1, Vzz's sign and axis say little.", "The remaining notes are on the crystal's structure and ground state.", "The electrons with a U may settle in several states, and this is the lowest that a search found in this cell."]}, "run_times": {"this_property": ["r²SCAN+U single point with electric field gradients (18 atoms, 5×5×5 k-mesh, spin-polarised): 40 s on 16 vCPUs (Intel Xeon).", "r²SCAN+U single point (18 atoms, 5×5×5 k-mesh, spin-polarised): 51 s on 16 vCPUs (Intel Xeon).", "Together these used 24 vCPU-minutes."]}}